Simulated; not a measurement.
{"material": "YZn on CdSe(10-10)", "family": "metallic compounds on III–V and II–VI semiconductors", "design": {"semiconductor": "CdSe", "face": "(10-10)", "contact": "YZn"}, "name": "YZn on CdSe(10-10)", "semiconductor": "CdSe", "semiconductor_face": "(10-10)", "contact": "YZn", "contact_structure": "relaxed from COD 1541248", "contact_space_group": "Pm-3m", "spin": "none, so any magnetic order is left out", "terminating_element": null, "segregated_element": null, "method": "Periodic cells of alternating semiconductor and contact, each with two interfaces and its own orientation of the contact, which takes the strain. The learned potential PET-MAD chose each cell's endings and arrangement. Our DFT code then relaxed all but the semiconductor's middle in r²SCAN (PAW, 480 eV). A barrier joins r²SCAN's Fermi level to the bulk's HSE06 band edges through the electrostatic potential in that middle, with spin–orbit coupling in the valence edge. It and the interface energy are means of the cell's two interfaces. The interface energy is against the bulk semiconductor and the strained contact, whose strain energy is the learned potential's, at the chemical potentials given, which are in the middle of any range that is left free, and against the pure element for any added atoms. That with no reservoir has each cell at the potentials that favour it least, of those that the two crystals allow. A relaxation has settled once its forces are under 0.12 eV/Å and the next step promises under 0.03 eV, or once they are under 0.35 eV/Å and two steps have gained under 0.03 eV.", "check_against_measurements": {"summary": "This method failed its comparison with measurements on such contacts. Against 47 published barriers of cleanly laid contacts on III–V crystals, nearly all pure metals and two on an antimony-covered face, it was 0.30 eV off (root mean square), and 0.19 eV too low on average. The difference between two contacts on one crystal was 0.22 eV off, which is worse than the 0.17 eV of predicting none, though the difference between two semiconductors under one metal did beat that. These compounds, the ordered alloys and interface energies are unchecked. So these values are this method's, and aren't known to be a real contact's.", "properties": {}}, "notes": ["every interface is clean and at 0 K; the search lets the outer 3 to 4 Å of each crystal mix, which for a reactive metal can take up most or all of the contact, as that may be only 11 Å thick", "the search is short and can miss the lowest arrangement, and the barriers have no image lowering or band bending", "the k-mesh is shifted to leave out the zone's centre, so states at a band's very edge aren't sampled; a negative barrier means that the Fermi level lies in the band, and its size is rough", "VASP supplied the band edges' small steps from the k-mesh to the true extrema, and the spin–orbit shift", "the comparison with measurements above has no II–VI crystal; in a separate one, electron barriers on ZnS, ZnTe and CdTe were nearly 0.4 eV too low"], "caution": "Some of these results are doubtful; see the notes after them.", "electron_barrier_eV": -0.23, "hole_barrier_eV": 1.64, "hse06_band_gap_eV": 1.41, "interface_energy_J_per_m2": -2.09, "interface_energy_with_no_reservoir_J_per_m2": -1.27, "values_are": "means over the cells", "cells_without_a_result": 0, "barrier_standard_error_eV": 0.19, "barrier_standard_error_is": "from these cells' scatter", "chemical_potentials_against_the_elements_eV": {"Cd": -0.76, "Se": -0.76, "Y": -0.41, "Zn": -0.41}, "cells": [{"contact_face": "(111)", "contact_strains_percent": [-0.5, -6.3], "area_angstrom2": 61.6, "formula": "Cd25Se31Y22Zn18", "electron_barrier_eV": -0.41, "hole_barrier_eV": 1.83, "interface_energy_J_per_m2": -2.32, "rough_electron_barriers_at_the_semiconductors_upper_and_lower_faces_from_the_field_in_its_middle_eV": [-0.72, -0.11], "depth_of_the_deepest_atom_whose_bonding_differs_from_the_bulks_angstrom": 5.1, "k_mesh": [4, 4, 1], "largest_force_eV_per_angstrom": 0.053, "relaxation_settled": true, "thickest_mixed_layer_angstrom": 4.1, "contact_atoms": 40, "contact_atoms_over_3.6_angstrom_from_the_semiconductors": 18, "structure_from_the_learned_potential": {"lattice_angstrom": [[4.346, 7.089, 0.0], [-4.346, 7.089, 0.0], [-3.523, -1.218, 40.832]], "species": ["Zn", "Zn", "Zn", "Zn", "Zn", "Y", "Cd", "Zn", "Y", "Y", "Se", "Se", "Se", "Y", "Se", "Y", "Y", "Cd", "Se", "Se", "Se", "Se", "Cd", "Cd", "Cd", "Se", "Cd", "Se", "Cd", "Se", "Cd", "Se", "Cd", "Se", "Cd", "Se", "Cd", "Se", "Cd", "Se", "Cd", "Se", "Cd", "Se", "Cd", "Se", "Cd", "Se", "Cd", "Se", "Cd", "Se", "Cd", "Se", "Cd", "Se", "Cd", "Cd", "Se", "Se", "Cd", "Y", "Se", "Se", "Y", "Se", "Se", "Y", "Y", "Se", "Cd", "Y", "Y", "Cd", "Zn", "Zn", "Y", "Zn", "Zn", "Zn", "Zn", "Y", "Y", "Y", "Zn", "Zn", "Zn", "Y", "Y", "Y", "Zn", "Zn", "Zn", "Y", "Y", "Y"], "cartesian_positions_angstrom": [[-0.827, 10.553, -17.549], [3.655, 7.843, -17.481], [-0.875, 5.694, -17.327], [0.656, 3.392, -17.236], [0.42, 7.924, -16.791], [0.509, 12.834, -15.725], [1.758, 9.61, -14.841], [-0.045, 1.797, -15.315], [-1.497, 9.395, -14.814], [-0.064, 4.731, -14.576], [2.698, 5.236, -13.92], [-2.024, 6.727, -13.795], [0.16, 9.536, -12.526], [-0.078, 0.445, -12.382], [-0.34, 4.206, -11.796], [-0.501, 7.069, -11.458], [2.392, 4.117, -11.124], [1.215, 11.907, -10.992], [2.173, 7.026, -10.653], [-2.645, 8.417, -10.367], [2.243, 4.264, -8.215], [-2.177, 4.451, -8.295], [2.201, 6.888, -7.937], [-2.287, 7.06, -7.927], [-0.029, 3.649, -6.94], [-0.089, 0.965, -6.833], [0.106, 10.645, -6.887], [-0.001, 7.955, -6.928], [0.0, 14.177, -4.391], [0.0, 11.513, -4.391], [0.0, 7.088, -4.391], [0.0, 4.424, -4.391], [-2.173, 10.633, -3.136], [-2.173, 7.968, -3.136], [2.173, 10.633, -3.136], [2.173, 7.968, -3.136], [-2.173, 7.088, -0.627], [-2.173, 4.424, -0.627], [2.173, 7.088, -0.627], [2.173, 4.424, -0.627], [0.0, 10.633, 0.627], [0.0, 7.968, 0.627], [0.0, 3.544, 0.627], [0.0, 0.879, 0.627], [0.0, 7.088, 3.136], [0.0, 4.424, 3.136], [0.0, 14.177, 3.136], [0.0, 11.513, 3.136], [2.173, 10.633, 4.391], [2.173, 7.968, 4.391], [-2.173, 10.633, 4.391], [-2.173, 7.968, 4.391], [2.143, 7.134, 6.885], [2.283, 4.409, 6.884], [-2.201, 7.163, 6.862], [-2.157, 4.442, 6.94], [-0.021, 3.415, 8.066], [0.09, 10.509, 8.192], [-0.017, 0.803, 8.305], [-0.073, 7.827, 8.358], [1.717, 4.898, 9.768], [-1.313, 6.132, 10.536], [0.08, 12.069, 10.573], [-1.439, 3.169, 10.79], [3.856, 7.702, 11.276], [-2.169, 8.686, 11.708], [1.188, 6.995, 11.834], [0.581, 9.81, 12.402], [0.71, 3.901, 12.531], [-1.54, 5.596, 13.398], [3.301, 8.856, 14.565], [1.066, 6.691, 14.667], [-2.346, 8.07, 14.672], [-0.929, 11.618, 14.691], [0.375, 9.411, 15.402], [0.985, 3.696, 15.376], [-1.755, 4.516, 15.961], [3.694, 6.697, 16.31], [0.318, 2.14, 17.205], [-0.521, 7.208, 17.057], [-0.018, 11.264, 17.334], [1.81, 8.778, 17.931], [-3.045, 6.669, 18.431], [1.428, 4.999, 17.964], [3.008, 6.896, 19.784], [-1.566, 4.272, 19.288], [-1.498, 9.317, 18.121], [-0.271, 11.128, 20.336], [0.509, 2.35, 20.228], [-0.158, 7.015, 20.335], [1.885, 9.141, 20.955], [-3.11, 6.798, 21.373], [1.416, 4.464, 22.031], [2.916, 6.889, 22.644], [-1.61, 4.526, 22.43], [-1.453, 9.03, 23.05]]}, "structure_relaxed_in_r2scan": {"lattice_angstrom": [[4.346, 7.089, 0.0], [-4.346, 7.089, 0.0], [-3.489, -1.215, 40.842]], "species": ["Zn", "Zn", "Zn", "Zn", "Zn", "Y", "Cd", "Zn", "Y", "Y", "Se", "Se", "Se", "Y", "Se", "Y", "Y", "Cd", "Se", "Se", "Se", "Se", "Cd", "Cd", "Cd", "Se", "Cd", "Se", "Cd", "Se", "Cd", "Se", "Cd", "Se", "Cd", "Se", "Cd", "Se", "Cd", "Se", "Cd", "Se", "Cd", "Se", "Cd", "Se", "Cd", "Se", "Cd", "Se", "Cd", "Se", "Cd", "Se", "Cd", "Se", "Cd", "Cd", "Se", "Se", "Cd", "Y", "Se", "Se", "Y", "Se", "Se", "Y", "Y", "Se", "Cd", "Y", "Y", "Cd", "Zn", "Zn", "Y", "Zn", "Zn", "Zn", "Zn", "Y", "Y", "Y", "Zn", "Zn", "Zn", "Y", "Y", "Y", "Zn", "Zn", "Zn", "Y", "Y", "Y"], "cartesian_positions_angstrom": [[-0.867, 10.498, -17.618], [3.618, 7.867, -17.43], [-0.875, 5.694, -17.321], [0.642, 3.371, -17.245], [0.387, 7.951, -16.834], [0.506, 12.799, -15.721], [1.802, 9.608, -14.888], [-0.001, 1.8, -15.304], [-1.466, 9.375, -14.832], [-0.059, 4.703, -14.562], [2.69, 5.292, -13.892], [-2.041, 6.712, -13.789], [0.188, 9.544, -12.54], [-0.089, 0.502, -12.397], [-0.346, 4.176, -11.763], [-0.495, 7.07, -11.499], [2.409, 4.129, -11.15], [1.218, 11.935, -11.011], [2.16, 7.037, -10.636], [-2.613, 8.422, -10.347], [2.247, 4.269, -8.191], [-2.178, 4.463, -8.278], [2.201, 6.893, -7.964], [-2.293, 7.077, -7.962], [-0.028, 3.647, -6.963], [-0.092, 0.966, -6.819], [0.106, 10.634, -6.903], [0.002, 7.951, -6.912], [0.0, 14.177, -4.391], [0.0, 11.513, -4.391], [0.0, 7.088, -4.391], [0.0, 4.424, -4.391], [-2.173, 10.633, -3.136], [-2.173, 7.968, -3.136], [2.173, 10.633, -3.136], [2.173, 7.968, -3.136], [-2.173, 7.088, -0.627], [-2.173, 4.424, -0.627], [2.173, 7.088, -0.627], [2.173, 4.424, -0.627], [0.0, 10.633, 0.627], [0.0, 7.968, 0.627], [0.0, 3.544, 0.627], [0.0, 0.879, 0.627], [0.0, 7.088, 3.136], [0.0, 4.424, 3.136], [0.0, 14.177, 3.136], [0.0, 11.513, 3.136], [2.173, 10.633, 4.391], [2.173, 7.968, 4.391], [-2.173, 10.633, 4.391], [-2.173, 7.968, 4.391], [2.146, 7.123, 6.919], [2.29, 4.42, 6.855], [-2.222, 7.141, 6.897], [-2.145, 4.432, 6.921], [-0.022, 3.46, 8.193], [0.089, 10.532, 8.191], [-0.026, 0.814, 8.303], [-0.072, 7.837, 8.342], [1.73, 4.951, 9.75], [-1.261, 6.11, 10.584], [0.02, 12.025, 10.566], [-1.466, 3.142, 10.793], [3.864, 7.68, 11.311], [-2.152, 8.729, 11.647], [1.207, 6.972, 11.818], [0.548, 9.798, 12.435], [0.639, 3.864, 12.584], [-1.596, 5.588, 13.387], [3.308, 8.825, 14.548], [1.042, 6.683, 14.646], [-2.328, 8.091, 14.651], [-0.978, 11.598, 14.684], [0.362, 9.391, 15.394], [0.936, 3.666, 15.404], [-1.783, 4.538, 15.946], [3.672, 6.704, 16.342], [0.336, 2.059, 17.191], [-0.504, 7.218, 17.061], [-0.034, 11.284, 17.318], [1.82, 8.848, 17.937], [-2.994, 6.644, 18.462], [1.38, 5.016, 17.923], [3.028, 6.938, 19.735], [-1.576, 4.282, 19.383], [-1.5, 9.352, 18.041], [-0.259, 11.171, 20.317], [0.567, 2.329, 20.187], [-0.115, 7.055, 20.355], [1.961, 9.163, 20.96], [-3.121, 6.768, 21.374], [1.39, 4.454, 22.05], [2.906, 6.851, 22.628], [-1.598, 4.529, 22.448], [-1.452, 9.054, 23.012]]}}, {"contact_face": "(100)", "contact_strains_percent": [4.4, -0.5], "area_angstrom2": 92.4, "formula": "Cd36Se45Y35Zn28", "electron_barrier_eV": -0.04, "hole_barrier_eV": 1.46, "interface_energy_J_per_m2": -1.87, "rough_electron_barriers_at_the_semiconductors_upper_and_lower_faces_from_the_field_in_its_middle_eV": [0.04, -0.13], "depth_of_the_deepest_atom_whose_bonding_differs_from_the_bulks_angstrom": 4.3, "k_mesh": [4, 2, 1], "largest_force_eV_per_angstrom": 0.098, "relaxation_settled": true, "thickest_mixed_layer_angstrom": 3.4, "contact_atoms": 63, "contact_atoms_over_3.6_angstrom_from_the_semiconductors": 35, "structure_from_the_learned_potential": {"lattice_angstrom": [[4.346, 7.089, 0.0], [-8.692, 7.089, 0.0], [2.423, -2.106, 41.076]], "species": ["Zn", "Zn", "Zn", "Zn", "Zn", "Zn", "Zn", "Se", "Y", "Y", "Y", "Y", "Y", "Y", "Se", "Se", "Se", "Se", "Se", "Se", "Cd", "Y", "Cd", "Cd", "Se", "Se", "Se", "Cd", "Cd", "Cd", "Se", "Cd", "Se", "Cd", "Se", "Cd", "Se", "Cd", "Se", "Cd", "Se", "Cd", "Se", "Cd", "Se", "Cd", "Se", "Cd", "Se", "Cd", "Se", "Cd", "Se", "Cd", "Se", "Cd", "Se", "Cd", "Se", "Cd", "Se", "Cd", "Se", "Cd", "Se", "Cd", "Se", "Cd", "Se", "Cd", "Se", "Cd", "Se", "Cd", "Se", "Cd", "Se", "Cd", "Se", "Cd", "Se", "Se", "Cd", "Cd", "Cd", "Cd", "Se", "Cd", "Y", "Y", "Se", "Se", "Se", "Se", "Se", "Se", "Se", "Y", "Y", "Y", "Y", "Y", "Zn", "Zn", "Zn", "Zn", "Zn", "Zn", "Zn", "Y", "Y", "Y", "Y", "Y", "Y", "Y", "Zn", "Zn", "Zn", "Zn", "Zn", "Zn", "Zn", "Y", "Y", "Y", "Y", "Y", "Y", "Y", "Zn", "Zn", "Zn", "Zn", "Zn", "Zn", "Zn", "Y", "Y", "Y", "Y", "Y", "Y", "Y"], "cartesian_positions_angstrom": [[-4.311, 11.014, -15.064], [-5.273, 6.142, -14.896], [1.16, 9.799, -14.976], [-2.362, 7.396, -14.911], [2.669, 6.823, -14.854], [-0.439, 4.89, -14.844], [-7.05, 8.607, -14.5], [-2.268, 9.684, -13.694], [-3.489, 13.022, -12.998], [2.062, 4.2, -13.047], [-0.936, 2.191, -12.904], [-3.081, 5.105, -12.895], [-0.096, 7.589, -12.857], [-4.554, 8.39, -12.56], [2.626, 6.779, -12.118], [-0.432, 4.854, -12.091], [-5.446, 5.817, -11.659], [0.881, 9.809, -11.432], [-4.512, 10.889, -11.24], [-2.314, 7.553, -10.88], [-7.314, 8.694, -10.763], [-1.819, 10.346, -10.705], [-1.041, 2.683, -9.75], [-6.424, 7.211, -8.565], [2.146, 4.207, -8.294], [-2.144, 11.488, -8.186], [-2.112, 4.339, -8.004], [-2.199, 6.964, -8.161], [2.187, 6.659, -7.58], [-0.004, 10.615, -6.862], [-0.018, 7.932, -6.968], [-4.381, 10.598, -6.915], [-4.35, 7.906, -6.964], [0.129, 3.463, -6.791], [0.055, 0.774, -6.935], [0.0, 7.088, -4.391], [0.0, 4.424, -4.391], [-4.346, 7.088, -4.391], [-4.346, 4.424, -4.391], [-4.346, 14.177, -4.391], [-4.346, 11.513, -4.391], [-2.173, 3.544, -3.136], [2.173, 7.968, -3.136], [-2.173, 10.633, -3.136], [-2.173, 7.968, -3.136], [-6.519, 10.633, -3.136], [-6.519, 7.968, -3.136], [2.173, 7.088, -0.627], [2.173, 4.424, -0.627], [-2.173, 7.088, -0.627], [-2.173, 4.424, -0.627], [-6.519, 7.088, -0.627], [-2.173, 11.513, -0.627], [0.0, 3.544, 0.627], [0.0, 0.879, 0.627], [0.0, 10.633, 0.627], [0.0, 7.968, 0.627], [-4.346, 10.633, 0.627], [-4.346, 7.968, 0.627], [-4.346, 14.177, 3.136], [-4.346, 11.513, 3.136], [0.0, 7.088, 3.136], [0.0, 4.424, 3.136], [-4.346, 7.088, 3.136], [-4.346, 4.424, 3.136], [-6.519, 10.633, 4.391], [-6.519, 7.968, 4.391], [-2.173, 3.544, 4.391], [2.173, 7.968, 4.391], [-2.173, 10.633, 4.391], [-2.173, 7.968, 4.391], [-6.628, 7.159, 6.935], [-2.068, 11.586, 6.859], [2.198, 7.082, 6.867], [2.107, 4.393, 6.926], [-2.167, 6.99, 6.83], [-2.294, 4.351, 6.91], [-4.277, 10.656, 7.872], [-0.032, 8.022, 8.063], [-0.168, 3.568, 8.273], [-0.084, 0.853, 8.35], [-4.353, 7.988, 8.291], [-4.584, 3.587, 8.595], [-0.858, 6.603, 10.077], [-2.758, 4.708, 10.223], [3.143, 6.434, 10.312], [-3.534, 11.441, 10.473], [1.143, 4.523, 10.554], [-4.21, 8.818, 10.953], [-1.162, 11.017, 11.854], [-1.635, 8.325, 12.258], [-4.769, 6.514, 12.334], [-6.509, 9.608, 12.432], [-2.849, 3.533, 12.937], [3.548, 7.396, 13.094], [0.315, 5.554, 13.203], [-2.744, 11.233, 14.309], [3.064, 4.76, 14.002], [-2.49, 6.167, 13.99], [-0.259, 2.958, 13.972], [0.835, 8.144, 14.036], [-6.785, 7.1, 14.191], [3.449, 7.547, 15.99], [0.169, 5.639, 15.894], [-2.708, 3.62, 15.856], [-1.547, 8.396, 15.974], [-6.728, 9.802, 16.028], [-3.78, 12.322, 16.316], [-4.561, 6.874, 16.151], [-4.085, 9.41, 17.355], [2.497, 5.187, 17.67], [0.868, 8.268, 17.593], [-1.033, 11.307, 17.082], [-7.093, 7.415, 17.754], [-0.462, 3.115, 17.61], [-2.218, 6.13, 17.628], [-4.667, 6.734, 19.251], [-6.572, 9.823, 19.387], [0.202, 5.763, 19.438], [-1.644, 8.85, 19.16], [-3.462, 11.834, 19.146], [3.324, 7.707, 19.362], [-2.964, 3.695, 19.31], [-4.091, 9.269, 20.977], [2.724, 5.226, 21.096], [0.844, 8.279, 21.135], [-1.046, 11.316, 20.918], [-7.245, 7.243, 21.144], [-0.426, 3.219, 21.023], [-2.248, 6.267, 21.093], [-4.732, 6.729, 22.729], [-6.633, 9.796, 22.726], [0.211, 5.809, 22.925], [-1.582, 8.799, 22.92], [-3.489, 11.79, 22.777], [3.328, 7.73, 22.885], [-2.93, 3.734, 22.792], [-4.229, 9.276, 24.479], [2.719, 5.211, 24.523], [0.896, 8.316, 24.797], [-1.034, 11.348, 24.502], [-7.077, 7.231, 24.608], [-0.453, 3.139, 24.482], [-2.344, 6.31, 24.546]]}, "structure_relaxed_in_r2scan": {"lattice_angstrom": [[4.346, 7.089, 0.0], [-8.692, 7.089, 0.0], [2.45, -2.077, 41.049]], "species": ["Zn", "Zn", "Zn", "Zn", "Zn", "Zn", "Zn", "Se", "Y", "Y", "Y", "Y", "Y", "Y", "Se", "Se", "Se", "Se", "Se", "Se", "Cd", "Y", "Cd", "Cd", "Se", "Se", "Se", "Cd", "Cd", "Cd", "Se", "Cd", "Se", "Cd", "Se", "Cd", "Se", "Cd", "Se", "Cd", "Se", "Cd", "Se", "Cd", "Se", "Cd", "Se", "Cd", "Se", "Cd", "Se", "Cd", "Se", "Cd", "Se", "Cd", "Se", "Cd", "Se", "Cd", "Se", "Cd", "Se", "Cd", "Se", "Cd", "Se", "Cd", "Se", "Cd", "Se", "Cd", "Se", "Cd", "Se", "Cd", "Se", "Cd", "Se", "Cd", "Se", "Se", "Cd", "Cd", "Cd", "Cd", "Se", "Cd", "Y", "Y", "Se", "Se", "Se", "Se", "Se", "Se", "Se", "Y", "Y", "Y", "Y", "Y", "Zn", "Zn", "Zn", "Zn", "Zn", "Zn", "Zn", "Y", "Y", "Y", "Y", "Y", "Y", "Y", "Zn", "Zn", "Zn", "Zn", "Zn", "Zn", "Zn", "Y", "Y", "Y", "Y", "Y", "Y", "Y", "Zn", "Zn", "Zn", "Zn", "Zn", "Zn", "Zn", "Y", "Y", "Y", "Y", "Y", "Y", "Y"], "cartesian_positions_angstrom": [[-4.266, 11.02, -15.023], [-5.283, 6.065, -14.845], [1.084, 9.826, -14.971], [-2.372, 7.335, -14.913], [2.639, 6.837, -14.838], [-0.432, 4.905, -14.813], [-7.077, 8.66, -14.558], [-2.298, 9.545, -13.754], [-3.537, 13.176, -12.993], [2.064, 4.243, -13.065], [-0.943, 2.225, -12.932], [-3.029, 5.108, -12.877], [-0.076, 7.56, -12.86], [-4.609, 8.375, -12.548], [2.601, 6.816, -12.091], [-0.406, 4.867, -12.024], [-5.46, 5.784, -11.813], [0.863, 9.825, -11.462], [-4.51, 10.915, -11.302], [-2.343, 7.556, -10.862], [-7.3, 8.713, -10.671], [-1.835, 10.35, -10.775], [-1.037, 2.726, -9.799], [-6.363, 7.202, -8.576], [2.156, 4.235, -8.278], [-2.125, 11.47, -8.223], [-2.113, 4.336, -7.989], [-2.2, 6.962, -8.172], [2.203, 6.69, -7.569], [-0.012, 10.616, -6.873], [-0.019, 7.934, -6.963], [-4.36, 10.602, -6.938], [-4.319, 7.917, -6.924], [0.13, 3.449, -6.802], [0.077, 0.775, -6.922], [0.0, 7.088, -4.391], [0.0, 4.424, -4.391], [-4.346, 7.088, -4.391], [-4.346, 4.424, -4.391], [-4.346, 14.177, -4.391], [-4.346, 11.513, -4.391], [-2.173, 3.544, -3.136], [2.173, 7.968, -3.136], [-2.173, 10.633, -3.136], [-2.173, 7.968, -3.136], [-6.519, 10.633, -3.136], [-6.519, 7.968, -3.136], [2.173, 7.088, -0.627], [2.173, 4.424, -0.627], [-2.173, 7.088, -0.627], [-2.173, 4.424, -0.627], [-6.519, 7.088, -0.627], [-2.173, 11.513, -0.627], [0.0, 3.544, 0.627], [0.0, 0.879, 0.627], [0.0, 10.633, 0.627], [0.0, 7.968, 0.627], [-4.346, 10.633, 0.627], [-4.346, 7.968, 0.627], [-4.346, 14.177, 3.136], [-4.346, 11.513, 3.136], [0.0, 7.088, 3.136], [0.0, 4.424, 3.136], [-4.346, 7.088, 3.136], [-4.346, 4.424, 3.136], [-6.519, 10.633, 4.391], [-6.519, 7.968, 4.391], [-2.173, 3.544, 4.391], [2.173, 7.968, 4.391], [-2.173, 10.633, 4.391], [-2.173, 7.968, 4.391], [-6.632, 7.173, 6.954], [-2.072, 11.6, 6.829], [2.197, 7.046, 6.866], [2.106, 4.375, 6.896], [-2.181, 6.993, 6.855], [-2.29, 4.354, 6.912], [-4.281, 10.667, 7.845], [-0.03, 8.021, 8.035], [-0.171, 3.524, 8.344], [-0.098, 0.81, 8.314], [-4.37, 8.004, 8.283], [-4.564, 3.574, 8.524], [-0.878, 6.6, 10.069], [-2.845, 4.801, 10.219], [3.104, 6.406, 10.292], [-3.5, 11.404, 10.445], [1.158, 4.446, 10.544], [-4.169, 8.792, 10.964], [-1.19, 11.049, 11.918], [-1.603, 8.372, 12.303], [-4.793, 6.535, 12.389], [-6.459, 9.61, 12.516], [-2.826, 3.515, 12.923], [3.556, 7.402, 13.128], [0.29, 5.56, 13.188], [-2.782, 11.24, 14.318], [3.029, 4.796, 14.039], [-2.47, 6.151, 13.943], [-0.246, 2.962, 13.968], [0.84, 8.142, 14.044], [-6.807, 7.083, 14.23], [3.456, 7.523, 15.997], [0.188, 5.634, 15.861], [-2.738, 3.635, 15.839], [-1.578, 8.386, 15.974], [-6.673, 9.769, 16.04], [-3.789, 12.294, 16.336], [-4.555, 6.89, 16.159], [-4.089, 9.414, 17.451], [2.468, 5.187, 17.671], [0.878, 8.296, 17.576], [-1.047, 11.312, 17.126], [-7.078, 7.41, 17.769], [-0.436, 3.108, 17.577], [-2.234, 6.099, 17.602], [-4.647, 6.755, 19.232], [-6.586, 9.831, 19.387], [0.194, 5.773, 19.434], [-1.634, 8.824, 19.203], [-3.48, 11.851, 19.176], [3.321, 7.713, 19.345], [-2.946, 3.683, 19.306], [-4.092, 9.288, 21.022], [2.72, 5.231, 21.079], [0.847, 8.275, 21.155], [-1.046, 11.322, 20.901], [-7.242, 7.246, 21.146], [-0.427, 3.229, 20.999], [-2.239, 6.283, 21.107], [-4.729, 6.724, 22.773], [-6.637, 9.8, 22.737], [0.205, 5.768, 22.899], [-1.592, 8.815, 22.92], [-3.485, 11.799, 22.794], [3.35, 7.724, 22.863], [-2.933, 3.763, 22.753], [-4.223, 9.247, 24.513], [2.728, 5.224, 24.496], [0.903, 8.345, 24.735], [-1.025, 11.382, 24.508], [-7.079, 7.267, 24.629], [-0.461, 3.118, 24.449], [-2.297, 6.304, 24.55]]}}], "notes_on_the_results": {"notes": ["in cells 1 and 2 the two interfaces together are rich in the semiconductor's anions, as the search could choose among a face's endings and add atoms; a real contact with fewer to draw on could have another barrier", "at electron barriers under 0.16 eV the Fermi level is inside r²SCAN's own conduction band, whose electrons may hold the barrier up", "in all of its cells the two crystals have mixed, so the interface isn't abrupt: the barrier there is that of the mixed layer found, and not of the contact's own crystal and face, and the interface energy includes the heat of that reaction, as far as this thin cell and short search let it go", "the search could add or remove atoms at the chemical potentials given, as if from a reservoir, and the interface energy includes what that gained; had the two crystals been their only source, with pure elements left over, the same cells would give −1.27 J/m², or less if those elements reacted in turn", "the calculated gap is 0.2 to 0.4 eV narrower than the measured one"]}, "run_times": ["structure search with the learned potential PET-MAD, 2 runs (96 to 144 atoms): 670 to 714 s each on 16 vCPUs (AMD EPYC).", "r²SCAN relaxation in our DFT code, 2 runs (96 to 144 atoms): 87 to 509 s each on 16 vCPUs (AMD EPYC, Intel Xeon).", "r²SCAN single point in our DFT code (96 atoms): 384 s on 16 vCPUs (AMD EPYC).", "r²SCAN single point in our DFT code (144 atoms): 96 s on 60 vCPUs (AMD EPYC)."]}